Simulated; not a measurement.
{"formula": "CmFeC2", "space_group": "Amm2", "property": "orbital make-up of the electronic states", "method": {"name": "r²SCAN, with Löwdin's projections of the states", "program": "our DFT code", "known_error": "In our tests on 61 crystals, our DFT code and VASP agreed within 0.05 eV on a centre and 1 point on a share nine times in ten, but another choice of orbitals often changes a share by 10 to 60% of itself, and typically moves a centre by 0.1 eV, or by 0.3 for an early metal's d and 0.7 for a metal's p."}, "notes": ["Our DFT code projects the states on free atoms' orbitals, made orthogonal by Löwdin's method, and our own script averages over energy, so counts and shares are approximate.", "A shell's centre is the mean energy of the middle 80% of its filled states, over all its element's atoms, and its marks are the means around their 10% and 90% points. Its count includes its share of the bonds, so a formally empty shell has one too.", "Energies are from the Fermi level, and states are counted down to −12 eV, or −17 for Cm 6d and C 2p. A shell may have gaps between its marks, so its centre is a mean and needn't be a level. Weight in a distant band can pull a mark far out, and the centre too.", "In reality the 5f states of Cm are much changed by spin–orbit coupling and by correlation, which are left out, so their figures are only a rough guide.", "Densities of states are of both spins, and are converged to about 5%, except beside narrow peaks and in dips. Those at the Fermi level are averaged over about 0.1 eV, so beside a steep edge they take in its tail.", "The rest of the states lies in shells that aren't named, such as most elements' outer s, or in no orbital, as between the atoms. Most metals' empty p shells aren't projected on, so their neighbours' counts and shares take in part of that weight.", "The d shell of Cm is wide enough to take in part of the neighbours' states, so its weight in the filled states and at the Fermi level can be too high.", "The remaining notes are on the crystal's structure and ground state.", "Nearly all the compounds of Cm from which the hull is built are copies of like elements' compounds, so a missing competing phase is likelier than usual.", "r²SCAN puts the magnetic metals Cr, Fe and Co too low in energy beside many of their compounds, so one that has been made can seem unstable, most of all where that element is among its competing phases.", "r²SCAN can give a metal moments that are too large, or that the real one lacks, and can choose the wrong order."], "caution": "The crystal's structure or ground state is in some doubt; see the notes after the results.", "values": {"filled_shells": {"Cm 6d": {"electrons_per_atom": 2.1, "centre_eV": -3.75, "lower_mark_eV": -10.8, "upper_mark_eV": -0.8}, "Cm 5f": {"electrons_per_atom": 7.1, "centre_eV": -3.23, "lower_mark_eV": -3.7, "upper_mark_eV": -2.6}, "Fe 3d": {"electrons_per_atom": 6.6, "centre_eV": -2.65, "lower_mark_eV": -5.8, "upper_mark_eV": -0.8}, "C 2p": {"electrons_per_atom": 3.2, "centre_eV": -5.02, "lower_mark_eV": -9.8, "upper_mark_eV": -1.6}}, "states_at_the_fermi_level_per_eV_per_atom": 0.1, "mean_states_per_eV_per_atom_in_ranges_from_the_fermi_level": {"−1.5 to 0 eV": 0.57, "−0.3 to 0 eV": 0.16, "0 to 0.3 eV": 0.22, "0 to 1.5 eV": 0.51}, "shares_at_the_fermi_level_percent": {"Fe 3d": 57, "Cm 6d": 18, "C 2p": 14, "Cm 5f": 6, "the rest": 5}, "states_at_the_fermi_level_per_eV_per_atom_of_its_element": {"Cm 6d": 0.072, "Cm 5f": 0.022, "Fe 3d": 0.23, "C 2p": 0.027}}, "structure": {"cell": {"a": 3.864, "b": 4.541, "c": 5.949}, "sites": [["Cm", "2a", 0, 0, 0], ["Fe", "2b", 0.5, 0, 0.4058], ["C", "4e", 0.5, 0.1552, 0.7152]], "relaxed_in": "r²SCAN", "starting_structure": "a calculated one, made by putting other elements into a structure from the Materials Project or the Crystallography Open Database, with its cell estimated from like compounds, by learned potentials and a fit to DFT's volumes"}, "ground_state": {"method": "r²SCAN", "program": "our DFT code", "energy_above_hull_meV_per_atom": 23, "magnetic_order": "antiferromagnetic"}, "notes_on_the_results": {"notes": ["Within 1.5 eV of the Fermi level the density of states, per eV and atom and averaged over about 0.1 eV, is highest (0.95) at the upper end of that range. Within 1.5 eV of the Fermi level it is lowest (0.084) at −0.05 eV.", "The remaining notes are on the crystal's structure and ground state.", "Another structure of this formula, one built by analogy with a form of SmCoC₂, in space group Cc, lies 19 meV per atom below the crystal.", "In its magnetic order, a distortion strains the crystal by up to 0.9% and shifts atoms by up to 0.02 Å, which is averaged out in the structure that is given."]}, "run_times": {"this_property": ["Our DFT code, r²SCAN single point with density of states (8 atoms, 490 k-points, 3,042-point k-mesh for the density of states, spin-polarised): 3.4 min on 16 vCPUs (Intel Xeon)."]}}